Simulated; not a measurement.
{"property": "adsorption energy", "adsorbate": "Mo(CO)6", "adsorbate_name": "hexacarbonylmolybdenum", "adsorbate_formula": "C6MoO6", "surface": "a free monolayer of MoS₂", "series": ["Adsorption of the metal carbonyls on a free monolayer of MoS₂, changing the metal", "Adsorption of compounds of Mo on a free monolayer of MoS₂, changing the ligands", "Adsorption of Mo(CO)6 on layered materials, changing the material"], "definition": "The energy of the slab with one adsorbate, less those of the relaxed clean slab and the free adsorbate, so that a negative one means binding. It has no zero-point, thermal or spin–orbit term.", "method": "Plane-wave PAW DFT, with a dipole correction and Gaussian smearing of 0.01 eV, extrapolated to none. r²SCAN+rVV10 relaxed the slabs at a cutoff of 570 eV with a shifted 2×2 mesh. rev-vdW-DF2, RPBE-D3, HSE06-D3 and ωB97M-V are self-consistent single points on those structures, at 510 eV (570 for ωB97M-V). D3 is the dftd3 library's, with zero damping for RPBE and Becke–Johnson damping for HSE06. The free adsorbate is in a box, at Γ, relaxed from a conformer that the learned potential OrbMol chose. The DFT code's cutoffs are the middle of a smooth edge, and its single points have its search for lower electronic states. The slab's runs have no spin, and that with the adsorbate was tested for a magnetic state.", "slab": "The sheet has the bulk crystal's lattice, and one atom is held so that it can't drift. Its cell has 32 S and 16 Mo, and one adsorbate on one side, which is 0.72 per nm².", "search": "The learned potential PET-MAD with D3 and another learned potential proposed poses from 240 starts and 56 further moves. DFT took a few steps in 10 trials, and went on to relax 4. The search was for the whole molecule, and didn't look for its reactions, whose products may lie much lower. Starts were put in contact, so a barrier may lie between the gas and a structure here.", "known_errors": "Against 9 measured energies of hydrocarbons, N₂ and CO on graphite or graphene, r²SCAN+rVV10 passed our check. It missed them by 0.01 eV on average (3% of their mean), and changes between like cases by 0.02 eV (7%). The other methods' errors in the energies were 6% in rev-vdW-DF2 and 6% in RPBE-D3. None of those adsorbates had Mo, so this case counts as unchecked. In 76 adsorptions of molecules on silicon and, less often, its oxide and nitride, mostly weak ones, the mean differences from our values corrected to CCSD(T) were 8% (0.05 eV) for r²SCAN+rVV10, 10% for rev-vdW-DF2, 12% for ωB97M-V, 15% for RPBE-D3 and 17% for HSE06-D3. In 70 random cases, two searches that were at least as thorough as this one differed by over 0.05 eV in five (by up to 1.2 eV, or about 50%), and in a sixth only one of them found a minimum with the molecule whole. So a lower structure is missed in a few per cent or more. In 25 cases, 1.3 to 2 times the area moved the energy by 0.02 eV on average (1%), and 0.19 at most. In 27 cases on nine crystalline faces, a slab half as thick again moved it by 0.01 eV on average (1%) and 0.08 at most, but on rutile TiO₂(110) the thickness moved it by up to 0.3 eV (12%).", "adsorption_energy_eV": {"r²SCAN+rVV10": -0.37, "rev-vdW-DF2": -0.33, "RPBE-D3": -0.42, "HSE06-D3": -0.58, "ωB97M-V": -0.44}, "agreement": "The 5 functionals agree on the sign. They span 0.25 eV, or 68% of r²SCAN+rVV10's value.", "in_r²SCAN+rVV10": {"geometry": {"about": "A bond here is a distance within 0.4 Å of the sum of two covalent radii, or 0.3 Å with H.", "binding": "No atom of it is within bonding distance of the surface, and it has no ordinary hydrogen bond.", "pair_that_comes_nearest_to_a_bond_ang": {"adsorbate O to surface S": 3.4}, "height_of_its_lowest_O_over_the_outermost_S_ang": 2.99, "largest_move_in_the_slab_but_for_H_ang": {"S": 0.01}, "shortest_distance_to_its_periodic_images_ang": 8.25}, "parts_of_the_energy_eV": {"straining_the_slab": 0.0, "straining_the_adsorbate": 0.01, "joining_the_two_in_those_shapes": -0.38}, "rVV10's_term_within_the_whole_eV": -0.32, "bader_charges_e": {"net_on_the_adsorbate's_atoms": -0.02}, "dipole_of_the_free_adsorbate_debye": 0.0, "shift_of_the_vacuum_level_on_adsorption_eV": -0.03, "structure": {"about": "In Å, from the slab's nearest atom, with z along the outward normal.", "cell_ang": [[12.693, 0.0, 0.0], [-6.346, 10.992, 0.0], [0.0, 0.0, 24.0]], "adsorbate": ["Mo 1.58 0.91 4.72", "C 2.28 2.43 5.91", "O 2.67 3.28 6.57", "C 3.29 1.07 3.58", "O 4.26 1.16 3.00", "C 0.59 2.30 3.58", "O 0.03 3.10 3.00", "C 2.55 -0.45 5.92", "O 3.09 -1.21 6.59", "C -0.08 0.76 5.92", "O -1.00 0.67 6.59", "C 0.86 -0.65 3.58", "O 0.45 -1.53 3.00"], "nearest_atoms_of_the_slab": ["S 0.00 0.00 0.00", "S 3.17 -0.01 0.00", "S 1.59 2.74 0.00", "S -1.59 2.74 0.00", "S 4.76 2.74 0.00", "S 1.59 -2.75 0.00", "S -1.58 -2.75 0.01", "S 6.34 -0.01 0.01", "S 0.00 5.49 0.01", "Mo 0.00 -1.84 -1.55"]}}, "orbital_levels_from_the_vacuum_eV": {"about": "A thin slab's edges differ from a thick crystal's, and may be those of either face. An empty level within 1.2 eV of the vacuum is left out.", "r²SCAN+rVV10": {"clean_slab_over_the_whole_zone": {"highest_filled": -6.16, "lowest_empty": -4.4}, "free_adsorbate": {"highest_filled": -6.56, "lowest_empty": -2.65}, "clean_slab_on_the_mesh": {"highest_filled": -6.19, "lowest_empty": -4.34}, "with_the_adsorbate_on_the_mesh": {"highest_filled": -6.15, "lowest_empty": -4.31, "shares_of_those_on_the_adsorbate": [0.01, 0.0]}}, "HSE06": {"clean_slab_over_the_whole_zone": {"highest_filled": -6.38, "lowest_empty": -4.23}, "free_adsorbate": {"highest_filled": -6.91, "lowest_empty": -2.27}, "clean_slab_on_the_mesh": {"highest_filled": -6.44, "lowest_empty": -4.16}, "with_the_adsorbate_on_the_mesh": {"highest_filled": -6.43, "lowest_empty": -4.15, "shares_of_those_on_the_adsorbate": [0.0, 0.0]}}}, "runs_below": "They are those on the slab with its adsorbate, and any that ran out of memory. The references' had like inputs, and are left out with their warnings. The first steps were stopped after six on purpose, which the DFT code can call a failure.", "run_times": ["relaxations with a learned potential, and not DFT (61 atoms): 59 s on one shared H100.", "search for poses with the learned potential PET-MAD-S 1.6.0 and D3 (61 atoms): 996 s on 16 vCPUs (AMD EPYC).", "r²SCAN+rVV10 first steps from several poses in the DFT code, 3 runs (61 atoms): 318 to 582 s each on 8 vCPUs (AMD EPYC).", "r²SCAN+rVV10 relaxation, 4 runs (61 atoms): 54 to 64 s each on 8 vCPUs (AMD EPYC).", "r²SCAN+rVV10 single point, 2 runs (61 atoms): 624 to 684 s each on 8 vCPUs (AMD EPYC).", "rev-vdW-DF2 and RPBE single points (61 atoms): 73 s on 8 vCPUs (AMD EPYC).", "HSE06 single point (61 atoms): 18 s on one H100.", "ωB97M-V single point (61 atoms): 44 s on one H200."]}